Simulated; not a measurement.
{"formula": "ZrFeIr4Zn2", "space_group": "P4/mmm", "property": "optical response and colour of a metal", "method": {"name": "r²SCAN", "program": "dft", "known_error": "In our tests on 21 metals, its reflectance near 633 nm missed the measured one by 4 percentage points in the median, but by 19 to 28 in copper, TiN and AuAl₂, and in an earlier test by 38 in VN."}, "notes": ["The spectrum is that of independent particles, without local fields or spin–orbit coupling. The free electrons' damping isn't calculated, but taken as 0.1 eV. The transitions between bands are smeared by 0.1 eV, and their lifetimes, which would smooth peaks and dips, are left out.", "A reflectance is a flat surface's at normal incidence, and the colour is that of its mirror reflection in daylight. They and ε are means over polarisations. The film is free-standing and has that mean ε, and the sunlight is AM1.5G. The sphere is far smaller than the wavelength, and a value for a range is a mean over photon energy.", "These are the figures of the magnetic order that is given, and can change much with that order. The plasma energy and colour can be far off if the moments are false.", "The lowest plasmon is taken as the first energy at which ε₁ rises through zero with an ε₂ under 2, or under 5 if that zero is sharp. The strongest peak of energy loss can lie far higher. Over 8 eV ε₁ often grazes zero, so the plasmon can be many eV wide, and another zero could have counted. Its energy hasn't been tested against measurement.", "The remaining notes are on the crystal's structure and ground state.", "r²SCAN puts the magnetic metals Cr, Fe and Co too low in energy beside many of their compounds, so one that has been made can seem unstable, most of all where that element is among its competing phases.", "r²SCAN can give a metal moments that are too large, or that the real one lacks, and can choose the wrong order."], "values": {"unscreened_plasma_energy_of_free_electrons_eV": 3.61, "least_unscreened_plasma_energy_over_polarisations_eV": 3.49, "polarisation_of_plasmon_and_onset": "none, as they are those of the mean ε", "lowest_plasmon_eV": 14.5, "interband_onset_eV": null, "reflectance_percent": {"450 nm": 56, "550 nm": 55, "633 nm": 54, "650 nm": 55}, "permittivity_at_633_nm": {"ε1": 9.5, "ε2": 26}, "interband_ε2": {"0.5 eV": 22, "0.75 eV": 17, "1 eV": 19, "1.25 eV": 25, "1.5 eV": 32, "2 eV": 25, "3 eV": 25, "5 eV": 10}, "colour_CIELAB": {"L*": 79, "a*": 0, "b*": -1, "C*": 1}, "sunlight_absorbed_by_an_opaque_piece_percent": 45, "daylight_through_a_10_nm_film_percent": 16, "width_of_hyperbolic_range_eV": 0.0, "absorption_of_a_small_sphere_in_water_um2_per_um3": {"400 to 700 nm": 8.7, "700 to 1350 nm": 2.9}, "mean_interband_ε2_from_800_to_2500_nm": 23}, "structure": {"cell": {"a": 4.324, "c": 6.217}, "sites": [["Zr", "1a", 0, 0, 0], ["Fe", "1d", 0.5, 0.5, 0.5], ["Ir", "4i", 0, 0.5, 0.2659], ["Zn", "1b", 0, 0, 0.5], ["Zn", "1c", 0.5, 0.5, 0]], "relaxed_in": "r²SCAN", "starting_structure": "a calculated one from the Open Quantum Materials Database"}, "ground_state": {"method": "r²SCAN", "program": "dft", "energy_above_hull_meV_per_atom": 33, "magnetic_order": "ferromagnetic"}, "notes_on_the_results": {"notes": ["The free electrons' plasma energy is 3.61 eV (3.7 across c and 3.5 along c). The mean ε₁ first rises through zero at 0.64 eV, but with an ε₂ of 25 that is too damped to count as a plasmon. The lowest zero that is sharp, or has little loss, is the plasmon at 14.50 eV.", "Up to 8 eV, the mean ε₂ of the transitions between bands has a local peak of 32 at 1.6 eV. It is already over 1 at 0.3 eV, the lowest energy that is looked at, so no onset is given. A clear window, in which it stays under 1 just above the plasmon, is looked for only where the plasmon lies under 5 eV.", "The absorption of a small sphere of it in water has no strong, clear peak between 0.5 and 5 eV, but rises to 51 μm² per μm³ by 5 eV. The sphere's plasmon needs ε₁ near −3.5 and a small ε₂.", "From 2.92 eV to 3.29 eV, ε₁ is negative for one polarisation and positive for another, and that is the widest of several such stretches. But to count as hyperbolic it has to be larger in size than ε₂ in both, and no such range is 0.05 eV wide. Within that stretch it comes nearest at 3.11 eV, where ε is 0.47 + 23i across c and −0.47 + 23i along c."]}, "run_times": {"this_property": ["r²SCAN single point with independent-particle optics (8 atoms, 720 k-points, 180-point k-mesh for the optics, 130 bands, k·p interpolation between the k-points, spin-polarised): 1.7 min on 4 vCPUs (AMD EPYC)."]}}